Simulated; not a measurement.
{"formula": "K2VBr4", "space_group": "Cmmm", "property": "effective masses", "method": {"name": "r²SCAN+U+rVV10 without spin–orbit coupling or phonons, as the bare bands' conductivity masses, averaged over each edge's carriers at 300 K", "program": "The DFT code and BoltzTraP2 26.3.1"}, "notes": ["A carrier's mass is the harmonic mean over directions.", "The distance to the next band is the least at one k-point, among the states within 0.1 eV of the edge.", "A density-of-states mass is that of one band with both spins which would hold as many carriers.", "The moments are held in their order, which a real crystal may have lost at 300 K. Another order, even of nearly the same energy, can halve or double a heavy mass.", "These masses can depend strongly on the U, and with the same U two codes differed by a quarter in one of our tests. Real carriers in such a crystal may hop as small polarons, which are left out.", "Coordinates of k are in the reciprocal axes of the conventional cell.", "The remaining notes are on the crystal's structure and ground state.", "In our tests on five chlorides and bromides, the gap in r²SCAN with a U was up to 1.5 eV too narrow.", "r²SCAN+U+rVV10 can choose the wrong magnetic order, or give one to a crystal that really has none."], "caution": "Some of these results are doubtful; see the notes after them.", "values": {"electron_mass_mₑ": 2.0, "electron_masses_by_direction_mₑ": {"along c": 1.1, "along a": 2.8, "along b": 3.5}, "electron_density_of_states_mass_mₑ": 2.4, "effective_density_of_conduction_states_at_300_K_per_cm3": 9.5e+19, "conduction_bottom_at": "zone-boundary point k = (0, 1, 0)", "distance_to_the_next_conduction_band_of_its_spin_eV": 0.17, "distance_to_the_conduction_bottom_of_the_other_spin_eV": 0.47, "hole_mass_mₑ": 6.2, "hole_masses_by_direction_mₑ": {"along c": 3.8, "along b": 7.3, "along a": 12}, "hole_density_of_states_mass_mₑ": 3.3, "effective_density_of_valence_states_at_300_K_per_cm3": 1.5e+20, "valence_top_at": "zone-boundary point k = (0, 1, 0)", "distance_to_the_next_valence_band_of_its_spin_eV": 0.11, "distance_to_the_valence_top_of_the_other_spin_eV": 1.54}, "structure": {"cell": {"a": 9.707, "b": 12.631, "c": 4.079}, "sites": [["K", "4e", 0.25, 0.25, 0], ["V", "2c", 0.5, 0, 0.5], ["Br", "4g", 0.3149, 0, 0], ["Br", "4j", 0, 0.2881, 0.5]], "relaxed_in": "r²SCAN+U+rVV10 (U = 1 eV on V)", "starting_structure": "a calculated one, made by putting other elements into a structure from the Materials Project or the Crystallography Open Database and relaxing it with the learned potential PET-OMat"}, "ground_state": {"method": "r²SCAN+U+rVV10", "program": "dft", "energy_above_hull_meV_per_atom": 57, "magnetic_order": "ferromagnetic", "kind_of_order_is_decided_in_this_method": false}, "notes_on_the_results": {"notes": ["The remaining notes are on the crystal's structure and ground state.", "The magnetic order is undecided, since the lowest states are too close to rank with confidence.", "The gap depends on the order: in r²SCAN+U+rVV10 and on the same k-points, another state, with opposed spins and no net moment, has a gap that is 0.11 eV wider."], "on_the_method": {"known_error": "We have no test on magnets or on bands as narrow as its holes', whose masses depend strongly on the functional and the U, and whose real carriers often hop as small polarons."}}, "run_times": {"this_property": ["r²SCAN+U+rVV10 single point with band energies, 5 runs (7 atoms, 168 k-points, spin-polarised): from 14 s (bands at 48 k-points) to 24 s (bands at 320 k-points) on 16 vCPUs (Intel Xeon), summing to 1.7 min.", "BoltzTraP2, band interpolation and Boltzmann transport (7 atoms, 7 bands, 436 irreducible k-points): 5 s on 4 vCPUs (AMD EPYC).", "Together these used 28 vCPU-minutes."]}}